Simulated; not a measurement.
{"formula": "AgCu3Ni4O12", "space_group": "Im-3", "property": "magnetic moments under pressure", "method": {"name": "r²SCAN+U (U = 2.4 eV on Ni), from cells of slightly less and more volume with the shape and atoms relaxed, at 0 K", "program": "dft", "known_error": "In our tests of r²SCAN on three strongly magnetic metals, the net moment's fall with pressure was within 12% of the measured one in two of them, but three times too small in YFe₂, and in 29 crystals whose d ln m/d ln V was 1 or more, another meta-GGA found no magnetic order in half, and typically differed by a factor of two in the rest."}, "notes": ["The remaining notes are on the crystal's structure and ground state.", "r²SCAN binds monovalent Cu in oxides too weakly against divalent Cu and the metal, by about 0.1 eV for each Cu atom in our test against measurement. So it makes Cu₂O unstable against CuO and Cu, though the real one is stable.", "r²SCAN+U can choose the wrong magnetic order, or give one to a crystal that really has none."], "caution": "Some of these results are doubtful; see the notes after them.", "structure": {"cell": {"a": 7.185}, "sites": [["Ag", "2a", 0, 0, 0], ["Cu", "6b", 0, 0.5, 0.5], ["Ni", "8c", 0.25, 0.25, 0.25], ["O", "24g", 0, 0.1746, 0.3144]], "relaxed_in": "r²SCAN+U (U = 2.4 eV on Ni)", "starting_structure": "a calculated one from the Open Quantum Materials Database"}, "values": {"log_moment_slope_with_log_volume": 2.67, "hydrostatic_bulk_modulus_GPa": 171}, "ground_state": {"method": "r²SCAN+U", "program": "dft", "energy_above_hull_meV_per_atom": 96, "magnetic_order": "ferrimagnetic"}, "notes_on_the_results": {"notes": ["With 2% less and more volume (steps of 0.02 in ln V), and the shape and atoms relaxed, in the same magnetic order, the pressure changes by +3.61 and −3.23 GPa, which is a bulk modulus of 171 GPa.", "The integral of the spin density's size, which is 0.39 μB per atom, changes by −5.37% when squeezed and by +5.29% when stretched, so d ln m/d ln V is 2.67. The net moment doesn't change.", "Its elastic constants didn't settle whether the structure is mechanically stable, and these results are for it with its symmetry kept.", "The remaining notes are on the crystal's structure and ground state.", "The crystal comes out as a metal with its U, which suits insulators: a U favours moments, and an order of charges or orbitals that would open a gap can be missed."]}, "run_times": {"this_property": ["r²SCAN+U relaxation in a fixed cell, 3 runs (20 atoms, 8×8×8 k-mesh, spin-polarised): from 26 s to 40 s (both of those: 3 steps) on 16 vCPUs (Intel Xeon), summing to 1.7 min."]}}